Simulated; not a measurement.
{"step": "SiHCl* → SiCl* + H*", "face": "ZrSi₂(021)", "about": "Part of a network of reactions for the thermal atomic layer deposition of ZrSi2 on itself. The slab was cut from the crystal at rev-vdW-DF2's lattice (a = 3.698, b = 14.789, c = 3.674 Å), and is 8.9 Å thick, with its lowest 56% of atoms held and Si outermost. In rev-vdW-DF2 it had the lowest surface energy, by only 2.8%, of 36 endings of 9 low-index faces that aren't polar, each in its smallest cell, at chemical potentials midway between those of the film's equilibria with its two neighbouring solids. In rev-vdW-DF2's tests of this slab with Cl, CO and an adatom, a finer k-mesh than the energies' moved an energy of adsorption by up to 0.02 eV (1.3%), a wider cell (where the site was the same) by 0.03 eV (2.3%), and more held layers by 0.10 eV (7.1%), where the percentages are of those energies' mean size. By rev-vdW-DF2's static energies this ending would take up more Si even at the film's Si-poor limit, so a lone fragment here binds to a face that would probably be partly covered.", "method": "Plane-wave PAW DFT in our DFT code. rev-vdW-DF2 made the structures and vibrations, from starts that learned potentials proposed, and r²SCAN+rVV10, optB88-vdW and RPBE are single points on those structures. optB88-vdW is close kin to rev-vdW-DF2, so their agreement shows little, and RPBE has no dispersion, so it binds large fragments too weakly. A star marks what is adsorbed. Each fragment is alone in its cell on a clean face, where a film that grows is crowded and rough. Energies are electronic, with no zero-point energy unless they say so. The slab is Zr18Si36, with its lowest 30 atoms held, in a cell of 0.92 nm² by 25 Å, with a dipole correction. Its k-mesh is 2×2 shifted for structures and 3×3 for energies, which are extrapolated from a Gaussian smearing of 0.2 eV. Each energy had a search for lower electronic states. rev-vdW-DF2's also tested for a magnet, and the other methods have spin only where it found one. Wavenumbers are with the slab held still, so by the reduced mass the stretch of a bond to one of its atoms is too low, by up to about half where that atom is much the lighter. Reactants and products are each at their lowest found, and apart, from runs that aren't among those timed here. Atoms count as bonded within 1.22 times the sum of their covalent radii plus 0.1 Å, and hollows of different stacking aren't told apart.", "search": "The learned potential PET-MAD began 18 scans and 40 guesses with the bonds half made, and refined the lowest, which it also tried at 24 other places. Another learned potential climbed from 32 copies of the lowest tops. DFT tried 4 of the lowest paths, and a lower one may exist. Moves between sites and conformers are taken to be faster than the step. One calculator jumped between all these structures, which is the likely cause of any warning on its trajectory's energy.", "known_errors": ["Against 15 barriers of small molecules on Ru, Rh, Ir and NiAl, derived from measurements (three are those of functionals that match molecular beams, one of them RPBE), the mean absolute error was 0.41 eV (46% of the mean size) in rev-vdW-DF2, 0.50 (55%) in r²SCAN+rVV10, 0.35 (39%) in optB88-vdW and 0.16 (18%) in RPBE. On average rev-vdW-DF2 put the 7 from the gas 0.56 eV (77%) too low, the 5 splittings on the surface 0.29 eV (31%) too low and the 3 recombinations 0.28 eV (22%) too high. In rev-vdW-DF2, 29 differences between them of over 0.2 eV (0.87 on average) were 58% off, and 86% had the right sign. So rev-vdW-DF2 missed our pass mark (0.2 eV and 25%, with differences under 50% off and 85% right in sign). RPBE met it. Trends between faces are barely tested. No measured case had a halogen, a precursor or a large ligand, or was on Mo or a silicide.", "A random 162 steps were searched again on PET-MAD alone, about three times as hard and from another seed. In rev-vdW-DF2 its top was over 0.1 eV lower (about 14% of a typical barrier) in 24, and that much higher in 11. Only 10 of the lower ones were converged saddles that lead to the products, and those were at most 0.5 eV lower.", "As a test of the program alone, VASP made r²SCAN+rVV10 single points on the same structures for 1099 steps of smaller fragments without spin. Its barriers differed from our DFT code's by a mean 0.004 eV (0.6% of their mean size), and by at most 0.03."], "outcome": "The top is a saddle that was converged on DFT's forces, with a negative curvature along its mode. DFT relaxations from its two sides gave the structures before and after it. Those could stop at 0.05 eV/Å, so either may be a shelf and no true minimum.", "top_above_the_reactants_eV": {"rev-vdW-DF2": 0.14, "r²SCAN+rVV10": 0.18, "optB88-vdW": 0.25, "RPBE": 0.17, "range": "0.11 eV, 59% of their mean size (0.11 eV without RPBE)"}, "reaction_energy_eV": {"rev-vdW-DF2": -0.63, "r²SCAN+rVV10": -0.66, "optB88-vdW": -0.53, "RPBE": -0.62, "range": "0.13 eV, 21% of their mean size (0.13 eV without RPBE)", "signs": "agree"}, "rates": {"about": "By transition-state theory, at kT/h over the highest in free energy of the top and the two sides, with no tunnelling, diffusion or count of equivalent paths. Where two fragments meet, a constant is per site, and is to be multiplied by both coverages. The adsorbate's atoms vibrate harmonically on a rigid slab, with imaginary modes and those under 50 cm⁻¹ raised to that, which understates the entropy of what is loosely bound.", "°C": [200, 300, 400], "forward": {"rev-vdW-DF2_zero_point_change_to_the_top_eV": -0.09, "rev-vdW-DF2_prefactor_over_the_top_at_300_°C_per_s": "3.1e+12", "log10_rate_constant_per_s": {"rev-vdW-DF2": [11.9, 12.0, 12.1], "r²SCAN+rVV10": [11.4, 11.7, 11.8], "optB88-vdW": [10.7, 11.1, 11.3], "RPBE": [11.6, 11.8, 11.9], "range": [1.2, 0.9, 0.8], "range_without_RPBE": [1.2, 0.9, 0.8]}}, "backward": {"rev-vdW-DF2_zero_point_change_to_the_top_eV": -0.06, "rev-vdW-DF2_prefactor_over_the_top_at_300_°C_per_s": "4.1e+12", "log10_rate_constant_per_s": {"rev-vdW-DF2": [5.0, 6.4, 7.4], "r²SCAN+rVV10": [4.3, 5.8, 6.8], "optB88-vdW": [5.0, 6.4, 7.3], "RPBE": [4.9, 6.3, 7.2], "range": [0.7, 0.6, 0.6], "range_without_RPBE": [0.7, 0.6, 0.6]}}}, "in_rev-vdW-DF2": {"apart": {"SiHCl*": "Si to 2 Si and 1 Zr", "H*": "H to 1 Si and 1 Zr", "SiCl*": "Si to 3 Si and 2 Zr"}, "along_the_path": {"before": {"eV_against_the_top_on_the_structures_mesh": 0.0, "parting_Si1–H2_Å": 1.74, "bonded": "Si to 3 Si and 2 Zr; H to 2 Zr"}, "top": {"eV_against_the_top_on_the_structures_mesh": 0.0, "parting_Si1–H2_Å": 1.81, "bonded": "Si to 3 Si and 2 Zr; H to 2 Zr"}, "after": {"eV_against_the_top_on_the_structures_mesh": -0.06, "parting_Si1–H2_Å": 2.33, "bonded": "Si to 3 Si and 2 Zr; H to 1 Si and 2 Zr"}}, "at_the_top": {"bonds_to_the_slab_Å": {"Si1–Si(s)": [2.37, 2.37, 2.78], "Si1–Zr(s)": [3.08, 3.08], "H2–Zr(s)": [2.23, 2.23]}, "own_bonds_Å": {"Si1–H2": 1.81, "Si1–Cl3": 2.09}, "bader_charge_e": -0.52, "bader_charges_e": {"Si1": 0.71, "H2": -0.51, "Cl3": -0.73}, "work_function_eV": {"clean": 4.95, "with_it": 5.0}, "d_band_centre_of_the_bonded_atoms_when_clean_eV": 1.31, "largest_move_of_a_slab_atom_Å": 0.21, "wavenumbers_cm-1": "143i 67 75 183 282 290 512 841 897", "structure_Å": "Si1 0.00 0.00 0.68; H2 -1.47 0.98 0.25; Cl3 -0.23 0.16 2.75; Si(s) 0.11 -0.07 -2.10; Zr(s) -2.49 -0.48 -1.08; Zr(s) -0.50 2.48 -1.08; Si(s) 1.80 1.00 -0.51; Si(s) -0.25 -2.04 -0.51"}}, "run_times": ["a search for a fragment's poses with the learned potential PET-MAD (57 atoms): 111 s on 16 vCPUs (AMD EPYC).", "a search for a step's saddles with the learned potential PET-MAD (57 atoms): 248 s on 16 vCPUs (Intel Xeon).", "rev-vdW-DF2 search for a saddle and its ends in our DFT code, with the learned potential PET-MAD choosing the steps, 2 runs (57 atoms): 364 to 379 s each on 16 vCPUs (AMD EPYC, Intel Xeon).", "rev-vdW-DF2 relaxation of a slab in our DFT code (54 atoms): 18 s on 16 vCPUs (AMD EPYC).", "rev-vdW-DF2 single point on a slab in our DFT code, with a search for lower electronic states, 3 runs (54 to 57 atoms): 11 to 155 s each on 16 vCPUs (AMD EPYC).", "r²SCAN+rVV10 single point on a slab in our DFT code, with a search for lower electronic states, 2 runs (54 to 57 atoms): 105 to 115 s each on 16 vCPUs (Intel Xeon).", "optB88-vdW single point on a slab in our DFT code, with a search for lower electronic states, 2 runs (54 to 57 atoms): 50 to 54 s each on 16 vCPUs (Intel Xeon).", "RPBE single point on a slab in our DFT code, with a search for lower electronic states, 2 runs (54 to 57 atoms): 16 to 39 s each on 16 vCPUs (AMD EPYC, Intel Xeon).", "searches for saddles and their ends with a learned potential, and not DFT (57 atoms): 22 s on one shared H100.", "rev-vdW-DF2 force constants of an adsorbate by finite differences in our DFT code (57 atoms): 185 s on 16 vCPUs (AMD EPYC)."]}